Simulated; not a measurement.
{"formula": "EuAg2SnSe4", "space_group": "I222", "property": "Mössbauer parameters", "of": {"nucleus": "151Eu"}, "method": {"name": "r²SCAN+rVV10", "program": "dft", "known_error": "In our tests its isomer shifts missed 26 measured ones by 1.3 mm/s on average, of a range of 14."}, "notes": ["The parameters are for atoms at rest. Velocities are for the γ ray of 21.54 keV. The coupling is eQVzz, for the ground level's tabulated quadrupole moment Q of +903 mb (Stone, IAEA, INDC(NDS)-0833, 2021).", "The isomer shift is against EuF₃, from the density at the nucleus by a straight line that is fitted to the measured shifts of 26 sites. It spreads the shifts of Eu(II) about half as widely again as they are measured. For Eu(III) it has held only in oxides and a fluoride. Beside Cl and Br, r²SCAN left that ion partly divalent, and its shift 4 mm/s too low. We haven't compared this nucleus's calculated couplings with measured ones.", "Spin–orbit coupling is left out, which can move the gradients at and beside Eu and Sn. In our tests it moved some heavy elements' by next to nothing, and Bi's in Bi₂Se₃ by over half.", "The gradients are those of the magnetic state, whose order, uneven filling of the orbitals or slight distortion can give a site a gradient or an asymmetry that the structure's symmetry forbids.", "The line was fitted to shifts from −13.6 to +0.8 mm/s, so one outside that range may be further off.", "The remaining notes are on the crystal's structure and ground state.", "r²SCAN can make the volume of a compound of divalent Eu 5% too small.", "r²SCAN puts europium's filled 4f states too high, so the real gap may be much wider than r²SCAN's.", "r²SCAN+rVV10 can choose the wrong magnetic order, or give one to a crystal that really has none."], "caution": "The crystal's structure or ground state is in some doubt; see the notes after the results.", "values": {"sites": {"Eu": {"isomer_shift_mm_per_s": -13.9, "quadrupole_coupling_mm_per_s": -5.02, "Vzz_1e21_V_per_m2": -3.99, "asymmetry": 0.1, "Vzz_axis": "along c"}}}, "structure": {"cell": {"a": 7.207, "b": 7.322, "c": 7.861}, "sites": [["Ag", "4i", 0, 0, 0.3139], ["Eu", "2b", 0.5, 0, 0], ["Sn", "2d", 0, 0.5, 0], ["Se", "8k", 0.2048, 0.2981, 0.1832]], "relaxed_in": "r²SCAN+rVV10", "starting_structure": "a calculated one, made by putting other elements into a structure from the Materials Project or the Crystallography Open Database and relaxing it with the learned potential PET-OMat"}, "ground_state": {"method": "r²SCAN+rVV10", "program": "dft", "energy_above_hull_meV_per_atom": 43, "magnetic_order": "antiferromagnetic", "kind_of_order_is_decided_in_this_method": false}, "notes_on_the_results": {"notes": ["No hyperfine field is given, since in our tests at Eu and Gd its contact part was 3 to 8 times the whole measured field.", "The remaining notes are on the crystal's structure and ground state.", "The magnetic order is undecided, since the lowest states are too close to rank with confidence."]}, "run_times": {"this_property": ["r²SCAN+rVV10 single point with electric field gradients, 2 runs (16 atoms, spin-polarised): 88 s (240 k-points) and 3.1 min (490 k-points) on 16 vCPUs (Intel Xeon)."]}}